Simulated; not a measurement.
{"fragment": "Al(CH3CH(CH3)O)(N(CH3)2)2", "formula": "AlC7H19N2O", "face": "γ-TiAl(110)", "about": "Part of a network of reactions for the thermal atomic layer deposition of TiAl on itself. The slab was cut from the crystal at rev-vdW-DF2's lattice (a = 2.808, c = 4.064 Å), and is 8.4 Å thick, with its lowest 57% of atoms held and Al outermost. Its indices are those of the usual four-atom cell, whose a is √2 times that one. In rev-vdW-DF2 it had the lowest surface energy, by only 1 to 3%, of 8 endings of 5 low-index faces that aren't polar, each in its smallest cell, at chemical potentials midway between those of the film's equilibria with its two neighbouring solids. In rev-vdW-DF2's tests of this slab with Cl, CO and an adatom, a finer k-mesh than the energies' moved an energy of adsorption by up to 0.02 eV (1.3%), a wider cell (where the site was the same) by 0.02 eV (1.4%), and more held layers by 0.09 eV (6.0%), where the percentages are of those energies' mean size. The film is taken to be this form of the crystal, though it may grow in another, or be amorphous. The clean slab has no moment in rev-vdW-DF2, but r²SCAN+rVV10 has a magnetic state that is 5 meV an atom lower, which isn't used.", "method": "Plane-wave PAW DFT. rev-vdW-DF2 made the structures and vibrations, from starts that learned potentials proposed, and r²SCAN+rVV10, optB88-vdW and RPBE are single points on those structures. optB88-vdW is close kin to rev-vdW-DF2, so their agreement shows little, and RPBE has no dispersion, so it binds large fragments too weakly. A star marks what is adsorbed. Each fragment is alone in its cell on a clean face, where a film that grows is crowded and rough. Energies are electronic, with no zero-point energy unless they say so. The slab is Al64Ti48, with its lowest 64 atoms held, in a cell of 1.83 nm² by 27.5 Å, with a dipole correction. Its k-mesh is 2×2 shifted for structures and 2×2 shifted for energies, which are extrapolated from a Gaussian smearing of 0.2 eV. Each energy had a search for lower electronic states. rev-vdW-DF2's also tested for a magnet, and the other methods have spin only where it found one. Free molecules and solids were relaxed in rev-vdW-DF2 too, in cells and meshes of their own, and each method has one cutoff for them and the slab. Atoms count as bonded within 1.22 times the sum of their covalent radii plus 0.1 Å, and hollows of different stacking aren't told apart. Wavenumbers are with the slab held still, so by the reduced mass the stretch of a bond to one of its atoms is too low, by up to about half where that atom is much the lighter.", "search": "The learned potential PET-MAD relaxed 112 starts, which were made by docking it at random sites. It then tried 96 changes to the lowest. Another learned potential relaxed 144 more starts. DFT relaxed 4 of the proposed structures.", "known_errors": ["Against 9 binding energies of H, O and small molecules on Ru, Rh and Ir, derived from measurements, the mean absolute error was 0.33 eV (29% of the mean size) in rev-vdW-DF2, 0.49 (43%) in r²SCAN+rVV10, 0.33 (29%) in optB88-vdW and 0.29 (25%) in RPBE. In rev-vdW-DF2, all of them were too strong. RPBE's error is mostly that of NH₃ and two alkanes, which it binds too weakly or not at all. In rev-vdW-DF2, 7 differences between them of over 0.2 eV (0.61 on average) were 25% off, and 100% had the right sign. So rev-vdW-DF2 missed our pass mark (0.2 eV and 25%, with differences under 50% off and 85% right in sign). Trends between faces are barely tested. No measured case had a halogen, a precursor or a large ligand, or was on Mo or a compound.", "In all 26 whole reactions that were checked against tabulated enthalpies (of metal halides, carbonyls and RuO₄), all four methods put the way from the gaseous precursor to the film too far uphill, by a mean 1.6 to 1.9 eV a molecule (47% to 57% of the mean size). Their spread doesn't show this error, and how it's shared among the steps is unknown.", "A random 75 early fragments were searched again, about three times as hard and from another seed. In rev-vdW-DF2 that found a state over 0.1 eV lower (3% of a mean formation energy) in 6 of them, by at most 0.8 eV. The larger ones among them had had about 50 to 65 starts on PET-MAD, where later ones have 112."], "adsorption_energy_eV": {"reaction": "Al(CH3CH(CH3)O)(N(CH3)2)2(g) → Al(CH3CH(CH3)O)(N(CH3)2)2*", "rev-vdW-DF2": -3.11, "r²SCAN+rVV10": -3.36, "optB88-vdW": -3.18, "RPBE": -1.28, "range": "2.08 eV, 76% of their mean size (0.25 eV without RPBE)", "signs": "agree"}, "formation_energy_eV": {"reaction": "Al(solid) + 7 CH4(g) + H2O(g) + 2 NH3(g) → Al(CH3CH(CH3)O)(N(CH3)2)2* + 8.5 H2(g)", "rev-vdW-DF2": 1.57, "r²SCAN+rVV10": 2.07, "optB88-vdW": 1.14, "RPBE": 5.04, "range": "3.90 eV, 159% of their mean size (0.93 eV without RPBE)", "signs": "agree"}, "desorption": {"about": "Whole, by detailed balance with an ideal gas, assuming that every collision sticks with no barrier, on 15 sites a nm². It may react sooner. The adsorbate's atoms vibrate harmonically on a rigid slab, with imaginary modes and those under 50 cm⁻¹ raised to that, which understates the entropy of what is loosely bound.", "°C": [200, 300, 400], "rev-vdW-DF2_zero_point_change_on_adsorbing_eV": 0.06, "free_energy_of_adsorption_at_10_Pa_eV": {"rev-vdW-DF2": [-1.35, -0.99, -0.64], "r²SCAN+rVV10": [-1.6, -1.25, -0.89], "optB88-vdW": [-1.42, -1.06, -0.71], "RPBE": [0.48, 0.84, 1.19]}, "log10_rate_constant_per_s": {"rev-vdW-DF2": [-10.6, -5.0, -1.1], "r²SCAN+rVV10": [-13.3, -7.2, -3.0], "optB88-vdW": [-11.3, -5.6, -1.6], "RPBE": [8.9, 11.1, 12.7], "range": [22.2, 18.3, 15.7], "range_without_RPBE": [2.7, 2.2, 1.9]}}, "in_rev-vdW-DF2": {"bonded": "Al to 3 Al and 1 Ti; O to 1 Al; N to 1 Al (×2)", "bonds_to_the_slab_Å": {"Al1–Al(s)": [2.66, 2.79, 2.82], "Al1–Ti(s)": [2.81], "O12–Al(s)": [1.91], "N17–Al(s)": [2.1], "N26–Al(s)": [2.1]}, "own_bonds_Å": {"C2–C6": 1.52, "C6–C8": 1.52, "Al1–O12": 1.87, "C6–O12": 1.46, "Al1–N17": 1.99, "C13–N17": 1.47, "N17–C18": 1.48, "Al1–N26": 1.97, "C22–N26": 1.48, "N26–C27": 1.48}, "bader_charge_e": -1.26, "bader_charges_e": {"Al1": 1.52, "C2": 0.03, "C6": 0.47, "C8": 0.01, "O12": -1.46, "C13": 0.29, "N17": -1.48, "C18": 0.3, "C22": 0.29, "N26": -1.49, "C27": 0.3}, "work_function_eV": {"clean": 4.27, "with_it": 3.45}, "d_band_centre_of_the_bonded_atoms_when_clean_eV": 1.13, "largest_move_of_a_slab_atom_Å": 0.25, "wavenumbers_cm-1": "65 77 86 95 103 131 136 158 165 172 189 200 206 224 240 246 254 266 267 283 310 316 336 358 361 399 414 435 487 510 518 546 817 883 891 901 916 920 1018 1021 1075 1077 1091 1093 1097 1118 1132 1134 1146 1201 1202 1312 1322 1351 1367 1380 1383 1403 1409 1411 1419 1423 1425 1432 1435 1439 1440 1443 1449 1458 1466 2871 2875 2883 2893 2895 2921 2931 2944 2945 2948 2952 2960 2969 3001 3002 3004 3019 3032 3037", "poses_and_their_eV_above_it_on_the_structures_mesh": [["Al to 3 Al and 1 Ti; O to 1 Al; N to 1 Al (×2)", 0.0], ["Al to 3 Al and 1 Ti; O to 1 Al; N to 1 Al (×2)", 0.08], ["Al to 3 Al and 1 Ti; N to 1 Al (×2)", 0.15]], "structure_Å": "Al1 0.00 0.00 1.53; C2 -1.95 -0.23 4.42; H3 -1.77 -1.25 4.77; H4 -0.98 0.28 4.36; H5 -2.56 0.29 5.17; C6 -2.68 -0.23 3.08; H7 -3.13 0.77 2.90; C8 -3.78 -1.27 3.07; H9 -3.36 -2.28 3.20; H10 -4.48 -1.08 3.90; H11 -4.35 -1.26 2.13; O12 -1.75 -0.46 1.98; C13 2.14 -1.71 2.65; H14 2.58 -2.72 2.65; H15 2.18 -1.31 3.69; H16 2.77 -1.08 2.00; N17 0.75 -1.73 2.17; C18 -0.01 -2.64 3.06; H19 -1.06 -2.70 2.75; H20 0.05 -2.31 4.11; H21 0.42 -3.65 3.00; C22 -0.74 2.57 2.90; H23 -0.54 3.65 2.85; H24 -0.82 2.29 3.97; H25 -1.71 2.38 2.41; N26 0.34 1.82 2.22; C27 1.59 2.03 2.98; H28 2.43 1.50 2.49; H29 1.85 3.10 3.01; H30 1.50 1.66 4.01; Ti(s) 0.34 -0.01 -1.25; Al(s) -2.10 -0.83 0.14; Al(s) 0.46 -2.41 0.21; Al(s) 0.45 2.45 0.22"}, "run_times": ["a search for a fragment's poses with the learned potential PET-MAD (142 atoms): 1,165 s on 16 vCPUs (Intel Xeon).", "relaxations with a learned potential, and not DFT (142 atoms): 31 s on one shared H100.", "rev-vdW-DF2 relaxation of a slab, 5 runs (112 to 142 atoms): 58 to 346 s each on 16 vCPUs (AMD EPYC, Intel Xeon).", "rev-vdW-DF2 single point on a slab, with a search for lower electronic states, 3 runs (112 to 142 atoms): 32 to 1,092 s each on 16 vCPUs (AMD EPYC, Intel Xeon).", "r²SCAN+rVV10 single point on a slab, with a search for lower electronic states, 2 runs (112 to 142 atoms): 96 to 344 s each on 16 vCPUs (AMD EPYC, Intel Xeon).", "optB88-vdW single point on a slab, with a search for lower electronic states, 2 runs (112 to 142 atoms): 53 to 70 s each on 16 vCPUs (AMD EPYC).", "RPBE single point on a slab, with a search for lower electronic states, 2 runs (112 to 142 atoms): 35 to 52 s each on 16 vCPUs (AMD EPYC).", "rev-vdW-DF2 force constants of an adsorbate by finite differences in the DFT code, 5 runs (142 atoms): 942 to 4,483 s each on 16 vCPUs (AMD EPYC, Intel Xeon)."]}